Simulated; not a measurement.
{"formula": "Au5Zn2Al3", "space_group": "P-1", "property": "electric field gradients and quadrupole couplings", "method": {"name": "r²SCAN", "program": "dft", "known_error": "These runs use's own PAW data, which differ from the ground state's."}, "notes": ["The gradients are for atoms at rest. Vzz is the tensor's principal value of largest size. A coupling is the size of eQVzz/h, for the isotope's tabulated quadrupole moment Q (Stone, IAEA, INDC(NDS)-0833, 2021). A site's number counts its element's sites in the structure's order.", "Spin–orbit coupling is left out, which can move the gradients at and beside Au. In our tests it moved some heavy elements' by next to nothing, and Bi's in Bi₂Se₃ by over half."], "caution": "Some of these results are doubtful; see the notes after them.", "structure": {"cell": {"a": 6.491, "b": 7.247, "c": 7.501, "alpha": 76.09, "beta": 87.55, "gamma": 81.53}, "sites": [["Au", "2i", -0.009, 0.2888, 0.0168], ["Au", "2i", 0.0619, 0.2242, 0.6493], ["Au", "2i", 0.2877, 0.5526, 0.5583], ["Au", "2i", 0.3347, 0.1006, 0.2475], ["Au", "2i", 0.3966, 0.7257, 0.167], ["Zn", "2i", 0.105, 0.8727, 0.6359], ["Zn", "2i", 0.4115, 0.6222, 0.8561], ["Al", "2i", 0.1159, 0.4383, 0.2791], ["Al", "2i", 0.2934, 0.035, 0.913], ["Al", "2i", 0.4486, 0.1941, 0.5341]], "relaxed_in": "r²SCAN", "starting_structure": "a calculated one from the Alexandria database"}, "values": {"sites": {"Au1": {"Vzz_1e21_V_per_m2": 12.3, "asymmetry": 0.99, "isotope": "197Au", "quadrupole_coupling_size_MHz": 163, "highest_NQR_line_MHz": 94.0}, "Au2": {"Vzz_1e21_V_per_m2": 11.8, "asymmetry": 0.64, "Vzz_axis": "at 90° to its shortest bond (to Al)", "isotope": "197Au", "quadrupole_coupling_size_MHz": 156, "highest_NQR_line_MHz": 83.2}, "Au3": {"Vzz_1e21_V_per_m2": 9.87, "asymmetry": 0.93, "Vzz_axis": "at 59° to its shortest bond (to Zn)", "isotope": "197Au", "quadrupole_coupling_size_MHz": 130, "highest_NQR_line_MHz": 74.1}, "Au4": {"Vzz_1e21_V_per_m2": 27.2, "asymmetry": 0.12, "Vzz_axis": "at 81° to its shortest bond (to Al)", "isotope": "197Au", "quadrupole_coupling_size_MHz": 360, "highest_NQR_line_MHz": 180}, "Au5": {"Vzz_1e21_V_per_m2": -11.6, "asymmetry": 0.61, "Vzz_axis": "towards a neighbouring Au", "isotope": "197Au", "quadrupole_coupling_size_MHz": 154, "highest_NQR_line_MHz": 81.5}, "Zn1": {"Vzz_1e21_V_per_m2": -6.43, "asymmetry": 0.84, "isotope": "67Zn", "quadrupole_coupling_size_MHz": 19.0, "highest_NQR_line_MHz": 5.15}, "Zn2": {"Vzz_1e21_V_per_m2": -4.64, "asymmetry": 0.97, "isotope": "67Zn", "quadrupole_coupling_size_MHz": 13.7, "highest_NQR_line_MHz": 3.64}, "Al1": {"Vzz_1e21_V_per_m2": 2.09, "asymmetry": 0.58, "isotope": "27Al", "quadrupole_coupling_size_MHz": 7.42, "highest_NQR_line_MHz": 2.1}, "Al2": {"Vzz_1e21_V_per_m2": -2.68, "asymmetry": 0.54, "isotope": "27Al", "quadrupole_coupling_size_MHz": 9.48, "highest_NQR_line_MHz": 2.71}, "Al3": {"Vzz_1e21_V_per_m2": 1.41, "asymmetry": 0.71, "isotope": "27Al", "quadrupole_coupling_size_MHz": 4.99, "highest_NQR_line_MHz": 1.39}}}, "ground_state": {"method": "r²SCAN", "program": "dft", "energy_above_hull_meV_per_atom": 65, "magnetic_order": "none"}, "notes_on_the_results": {"notes": ["By Löwdin's projections in the DFT code, Au1's d orbitals hold 9.69 electrons, and dxy + dx²−y² − (dxz + dyz)/2 − dz² is −0.05, with z along the axis of Vzz; Au2's d orbitals hold 9.65 electrons, and dxy + dx²−y² − (dxz + dyz)/2 − dz² is −0.03, with z along the axis of Vzz; Au4's d orbitals hold 9.63 electrons, and dxy + dx²−y² − (dxz + dyz)/2 − dz² is −0.10, with z along the axis of Vzz. These counts move charge from anions to cations, so they compare only between sites with like neighbours, and to about 0.03 electron. A positive imbalance makes Vzz more positive, but uneven p orbitals, which aren't counted, often outweigh it.", "The gradient at Au1, Au2, Au3, Au4 and Au5 is less sure than the known error says. Those of linear gold(I) were 11 to 38% too small, and those of square-planar gold(III) up to 1.9 mm/s off, most of all where the measured one is near zero.", "At Zn1, Zn2, Al1, Al2 and Al3, a coarser mesh of k-points may change the gradient by up to a quarter, or by 0.04 × 10²¹ V/m² where it is small.", "Where the asymmetry is near 1, Vzz's sign and axis say little."]}, "run_times": {"this_property": ["r²SCAN single point with electric field gradients (20 atoms, 588 k-points): 54 s on 16 vCPUs (AMD EPYC).", "r²SCAN single point with electric field gradients on a coarser k-mesh as a check (20 atoms, 280 k-points): 64 s on 16 vCPUs (Intel Xeon).", "r²SCAN single point (20 atoms, 280 k-points): 1.9 min on 16 vCPUs (Intel Xeon).", "Together these used 61 vCPU-minutes."]}}